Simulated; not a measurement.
{"formula": "BaTa2Se6", "space_group": "P-31m", "property": "spin–orbit splittings at the band edges", "method": {"name": "r²SCAN with spin–orbit coupling", "program": "dft", "known_error": "In our tests on 11 semiconductors with no atom heavier than tellurium, r²SCAN's split-off energies were typically 5% under the measured ones (in Carrier and Wei, arXiv:cond-mat/0403409), while its gaps are usually too narrow, and its spin splittings have had only one test against measurement (Sakano et al., arXiv:1205.3005)."}, "notes": ["The bands, and so the gap, were made self-consistent with spin–orbit coupling, with no atom moved.", "The crystal has an inversion, which with time reversal keeps every level twofold, so no band's spins are split.", "Coordinates of k are in the reciprocal axes of the conventional cell.", "The remaining notes are on the crystal's structure and ground state.", "The gap in r²SCAN+rVV10 is typically 20 to 30% too narrow, by our tests."], "values": {"r²SCAN_gap_without_the_coupling_eV": 1.28, "r²SCAN_gap_with_the_coupling_eV": 1.2, "valence_top_at": "Γ", "conduction_bottom_at": "near k = (0.33, 0, 0)", "valence_spin_splitting_meV": 0, "valence_spin_splitting_coefficient_α_eV_Å": 0, "conduction_spin_splitting_meV": 0, "conduction_spin_splitting_coefficient_α_eV_Å": 0}, "structure": {"cell": {"a": 6.725, "c": 6.77}, "sites": [["Ba", "1a", 0, 0, 0], ["Ta", "2d", "1/3", "2/3", 0.5], ["Se", "6k", 0.4034, 0, 0.272]], "relaxed_in": "r²SCAN+rVV10", "starting_structure": "a calculated one from the Alexandria database"}, "ground_state": {"method": "r²SCAN+rVV10", "program": "dft", "energy_above_hull_meV_per_atom": 93, "magnetic_order": "none"}, "notes_on_the_results": {"notes": ["Without the coupling, neither edge is a threefold level that lies clear of the other bands, so no split-off energy is given."]}, "run_times": {"this_property": ["r²SCAN single point, 2 runs (9 atoms): 7 s (4×4×4 k-mesh) and 11 s (150 k-points) on 4 vCPUs (AMD EPYC).", "r²SCAN single point with band energies, 3 runs (9 atoms, 4×4×4 k-mesh): from 14 s (bands at 36 k-points) to 20 s (bands at 46 k-points) on 4 vCPUs (AMD EPYC), summing to 49 s.", "r²SCAN+SOC single point with band energies (9 atoms, 4×4×4 k-mesh, with a search for the band edges over many further k-points): 11 s on 16 vCPUs (AMD EPYC).", "Together these used 7.4 vCPU-minutes."]}}